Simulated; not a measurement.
{"formula": "CsMnAs", "space_group": "P4/nmm", "property": "orbital make-up of the electronic states", "method": {"name": "r²SCAN+rVV10, with Löwdin's projections of the states", "program": "our DFT code", "known_error": "In our tests on 61 crystals, our DFT code and VASP agreed within 0.05 eV on a centre and 1 point on a share nine times in ten, but another choice of orbitals often changes a share by 10 to 60% of itself, and typically moves a centre by 0.1 eV, or by 0.3 for an early metal's d and 0.7 for a metal's p."}, "notes": ["Our DFT code projects the states on free atoms' orbitals, made orthogonal by Löwdin's method, and our own script averages over energy, so counts and shares are approximate.", "A shell's centre is the mean energy of the middle 80% of its filled states, over all its element's atoms, and its marks are the means around their 10% and 90% points. Its count includes its share of the bonds, so a formally empty shell has one too.", "Energies are from the valence-band top, and states are counted down to −12 eV, or −17 for Cs 5p, As 4s and As 4p. A shell may have gaps between its marks, so its centre is a mean and needn't be a level. Weight in a distant band can pull a mark far out, and the centre too.", "The shares of the highest filled and the lowest empty state are means over any states that are degenerate with them. Those within 0.3 eV can differ, since a flatter band nearby can outweigh that state.", "The empty d shell of Cs isn't projected on, so the other atoms' shares take in part of that weight.", "These states are calculated without spin–orbit coupling, which would split Cs 5p.", "The remaining notes are on the crystal's structure and ground state.", "Without a U, the gap in r²SCAN+rVV10 of a compound with moments on an open d shell can be several times too narrow.", "r²SCAN+rVV10 can choose the wrong magnetic order, or give one to a crystal that really has none."], "caution": "Some of these results are doubtful; see the notes after them.", "structure": {"origin_choice": 2, "cell": {"a": 4.389, "c": 8.779}, "sites": [["Cs", "2c", 0.25, 0.25, 0.3537], ["Mn", "2a", 0.75, 0.25, 0], ["As", "2c", 0.25, 0.25, 0.8413]], "relaxed_in": "r²SCAN+rVV10", "starting_structure": "a calculated one from the Materials Project"}, "values": {"filled_shells": {"Cs 5p": {"electrons_per_atom": 5.9, "centre_eV": -9.91, "lower_mark_eV": -10.8, "upper_mark_eV": -9.4}, "Mn 3d": {"electrons_per_atom": 5.5, "centre_eV": -2.9, "lower_mark_eV": -3.8, "upper_mark_eV": -1.0}, "As 4s": {"electrons_per_atom": 1.7, "centre_eV": -10.33, "lower_mark_eV": -11.3, "upper_mark_eV": -7.3}, "As 4p": {"electrons_per_atom": 4.6, "centre_eV": -2.14, "lower_mark_eV": -4.0, "upper_mark_eV": -0.5}}, "shares_within_0.3_eV_of_the_valence_band_top_percent": {"As 4p": 58, "Mn 3d": 32, "the rest": 10}, "shares_within_0.3_eV_of_the_conduction_band_bottom_percent": {"Mn 3d": 26, "As 4p": 2, "the rest": 72}, "shares_of_the_highest_filled_state_percent": {"As 4p": 56, "Mn 3d": 39, "the rest": 5}, "shares_of_the_lowest_empty_state_percent": {"Mn 3d": 19, "As 4p": 1, "the rest": 79}}, "ground_state": {"method": "r²SCAN+rVV10", "program": "our DFT code", "energy_above_hull_meV_per_atom": 0, "magnetic_order": "antiferromagnetic"}, "notes_on_the_results": {"notes": ["The highest energy at which Cs 5p holds most of the states is −9.16 eV, and the next band begins 4.70 eV above that.", "The rest of the states lies in shells that aren't named, such as most elements' outer s, or in no orbital, as between the atoms. At the conduction-band bottom it is so large that the named shells are a poor description. Most metals' empty p shells aren't projected on, so their neighbours' counts and shares take in part of that weight.", "The remaining notes are on the crystal's structure and ground state.", "The crystal's relaxation moved far from the starting structure."]}, "run_times": {"this_property": ["Our DFT code, r²SCAN+rVV10 single point with density of states (12 atoms, 108 k-points, 676-point k-mesh for the density of states, spin-polarised): 31 s on 16 vCPUs (AMD EPYC)."]}}